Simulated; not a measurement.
{"formula": "Ca3In2Ge3O12", "space_group": "Ia-3d", "property": "band gap", "method": {"name": "HSE06, without phonons or spin–orbit coupling, but for the values that name the coupling", "program": "dft", "known_error": "In our tests on crystals other than halides to which it gave 4 to 6 eV, HSE06 missed 14 measured band gaps by 0.4 eV on average, nearly always too narrow, and 28 edges of absorption by as much, either way."}, "structure": {"cell": {"a": 12.602}, "sites": [["Ca", "24c", 0.125, 0, 0.25], ["In", "16a", 0, 0, 0], ["Ge", "24d", 0.375, 0, 0.25], ["O", "96h", 0.0349, 0.0552, 0.6578]], "relaxed_in": "r²SCAN", "starting_structure": "a calculated one from the Materials Project"}, "values": {"band_gap_eV": 4.6, "gap_type": "direct", "valence_top_at": "Γ", "conduction_bottom_at": "Γ", "least_direct_gap_eV": 4.6, "band_gap_with_spin_orbit_eV": 4.6}, "ground_state": {"method": "r²SCAN", "program": "dft", "energy_above_hull_meV_per_atom": 0, "band_gap_eV": 3.53, "magnetic_order": "none"}, "notes_on_the_results": {"notes": ["Spin–orbit coupling doesn't change the gap in r²SCAN on this structure, and so is taken not to change HSE06's."]}, "run_times": {"this_property": ["HSE06 single point (80 atoms, 2×2×2 k-mesh): 31 s on 32 vCPUs (AMD EPYC).", "r²SCAN+SOC single point with band energies (80 atoms, 3×3×3 k-mesh, with a search for the band edges over many further k-points): 77 s on 16 vCPUs (AMD EPYC).", "Together these used 37 vCPU-minutes.", "Of these, the runs added for a study of the band edges with spin–orbit coupling (methods run: r²SCAN+SOC) used 21 vCPU-minutes.", "A calculation may also rest on runs that weren't added for it."]}}